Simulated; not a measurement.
{"formula": "PtAl", "space_group": "P2_13", "property": "relaxed structure and ground state", "method": {"name": "r²SCAN+D3", "program": "dft", "in_general": "The crystal is relaxed with density functional theory in a plane-wave PAW code, using r²SCAN+D3, with spin. That is r²SCAN, a meta-GGA functional, with the D3(BJ) correction for dispersion forces. DFT starts from a learned potential's guess (PET-MAD or PET-OMat) where that lies near the starting structure, and from the starting structure too where the guess goes far. A few collinear magnetic orders are tried wherever a moment survives, and the relaxation keeps the starting symmetry unless such an order lowers it. All this is at 0 K, for perfectly ordered crystals, without zero-point energy, spin–orbit coupling or a Hubbard U. D3 adds an attraction between pairs of atoms, whose strength goes by their elements and their numbers of neighbours. It is used with Becke–Johnson damping and without its three-body term. D4 has one, but its pair terms differ too, since they depend on charges and have other fitted numbers. In the binding between layers, chains or molecules, that difference outweighed the triples in about half of 38 crystals that we compared. For some elements the pairs' strength can change abruptly with the number of neighbours, which put steps of up to 75 meV per atom in the energies of their measured crystals as we scaled the cells. Such steps turned up with Cr, Mn, Fe, Co, Ni, Ge, Mo, Tc, Ru, Pd, In, Sn, W, Re, Tl and Pb, though seldom with some of them."}, "structure": {"cell": {"a": 4.855}, "sites": [["Pt", "4a", 0.0952, 0.0952, 0.0952], ["Al", "4a", 0.4057, 0.4057, 0.4057]], "relaxed_in": "r²SCAN+D3", "starting_structure": "a calculated one from the Materials Project", "before_relaxation": {"space_group": "P2_13", "cell": {"a": 4.879}, "sites": [["Pt", "4a", 0.0949, 0.0949, 0.0949], ["Al", "4a", 0.406, 0.406, 0.406]]}}, "values": {"volume_Å3_per_atom": 14.3, "density_g_per_cm3": 12.89, "formation_energy_eV_per_atom": -1.118, "band_gap_eV": 0.0, "magnetic_order": "none"}, "notes_on_the_results": {"notes": ["Relaxed PtAl: space group P2_13, 8 atoms in the primitive cell, 14.30 Å³ per atom, 12.89 g/cm³", "Neighbours: Pt has 7 Al (3 at 2.59, 3 at 2.60 and 1 at 2.61 Å) and 6 Pt at 3.00 Å. Al has 7 Pt (3 at 2.59, 3 at 2.60 and 1 at 2.61 Å) and 6 Al at 3.00 Å.", "Formation energy: −1.118 eV per atom, from fcc Pt (space group Fm-3m) and fcc Al (space group Fm-3m).", "Magnetism: no moments. No lower state came from starting with parallel spins.", "Band gap (r²SCAN+D3): none, so it is a metal. Its electrons could fill whole bands, but these overlap the next by at least 1.21 eV. The density of states at the Fermi level, averaged over about 0.1 eV, is 0.14 per eV per atom."]}, "run_times": {"this_calculation": ["r²SCAN+D3 single point, 5 runs (8 atoms): from 6 s (250 k-points, light settings) to 12 s (5×5×5 k-mesh, spin-polarised) on 4 vCPUs (Intel Xeon), summing to 46 s.", "r²SCAN+D3 relaxation (8 atoms, 432 k-points, 4 steps): 13 s on 4 vCPUs (Intel Xeon).", "r²SCAN+D3 single point with band energies (8 atoms, 432 k-points, bands at 121 k-points): 22 s on 4 vCPUs (Intel Xeon).", "s-dftd3, D3 dispersion energies at several volumes (8 atoms): 1 s on 4 vCPUs (AMD EPYC).", "Together these used 5.5 vCPU-minutes."]}}